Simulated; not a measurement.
{"formula": "Ba2La2Mn4O11", "space_group": "Cmmm", "property": "relaxed structure and formation energy", "method": {"name": "r²SCAN+U (U = 1.7 eV on Mn)", "program": "dft", "known_error": "On oxides and halides with a U in our tests, it missed measured formation enthalpies by 0.03 eV per atom and volumes by 1% on average. Its competing phases and elements may have used any of our builds. Put on one zero, their energies agreed within 0.13 meV per atom in nine of ten, but about one magnetic run in fifty ended in another state."}, "notes": ["A learned potential took the relaxation's first steps, and DFT finished it. No distortion of lower symmetry was looked for, except any that an order of spins or orbitals brings, so the crystal may be unstable against one.", "The hull is built from a list of measured and predicted phases of these elements, in the same method. Most of those were relaxed by a learned potential and then loosely by DFT, which in a few left the potential's cell as it was.", "The energies of the metals with a U, and of O₂, F₂ and Cl₂, each have a shift that is fitted to measured formation enthalpies.", "A label such as Mn1 counts that element's sites, in the structure's order.", "The formation energy is relative to bcc Ba, double hcp La, Mn's fitted energy and O₂'s fitted energy.", "Our list of phases has no other structure of this formula, so none was compared.", "The relaxed crystal is itself among the listed phases, one from the Materials Project.", "Its gap is called direct or indirect in the zone of the magnetic cell, which is twice as large as the crystal's primitive cell and folds its bands.", "In our tests on oxides, the gap in r²SCAN with a U missed measured ones by 0.5 eV on average, and was about as often too wide as too narrow.", "r²SCAN+U can choose the wrong magnetic order, or give one to a crystal that really has none."], "caution": "Some of these results are doubtful; see the notes after them.", "structure": {"cell": {"a": 8.209, "b": 15.495, "c": 3.869}, "sites": [["Ba", "4e", 0.25, 0.25, 0], ["La", "4g", 0.2673, 0, 0], ["Mn", "4j", 0, 0.1195, 0.5], ["Mn", "4j", 0, 0.3748, 0.5], ["O", "2c", 0.5, 0, 0.5], ["O", "4i", 0, 0.0945, 0], ["O", "4i", 0, 0.3823, 0], ["O", "4j", 0, 0.2528, 0.5], ["O", "8q", 0.2307, 0.1072, 0.5]], "relaxed_in": "r²SCAN+U (U = 1.7 eV on Mn)", "before_relaxation": {"source": "a calculated one from the Materials Project", "space_group": "Cmmm", "cell": {"a": 8.28, "b": 15.753, "c": 3.915}, "sites": [["Ba", "4e", 0.25, 0.25, 0], ["La", "4g", 0.2683, 0, 0], ["Mn", "4j", 0, 0.1197, 0.5], ["Mn", "4j", 0, 0.3751, 0.5], ["O", "2c", 0.5, 0, 0.5], ["O", "4i", 0, 0.093, 0], ["O", "4i", 0, 0.3837, 0], ["O", "4j", 0, 0.2527, 0.5], ["O", "8q", 0.2315, 0.1056, 0.5]]}}, "values": {"formation_energy_eV_per_atom": -2.822, "energy_above_hull_meV_per_atom": 0, "band_gap_eV": 0.27, "gap_is_direct": false, "least_direct_gap_eV": 1.24, "density_g_per_cm3": 6.4, "volume_Å3_per_atom": 12.95, "magnetic_order": "antiferromagnetic", "kind_of_order_is_decided_in_this_method": true, "net_moment_μB_per_formula_unit": 0.0, "dimensions_of_bonding": 3, "is_polar": false, "nearest_neighbours_Å": {"Mn–O": 1.89, "La–O": 2.57, "Ba–O": 2.82}, "neighbours": {"Ba": "12 O at 2.82 to 3.17 Å [BaO₁₂ cuboctahedron]", "La": "10 O (4 at 2.57, 4 at 2.64 and 2 at 2.72 Å)", "Mn1": "5 O (2 at 1.90, 2 at 1.97 and 1 at 2.07 Å) [MnO₅ square pyramid]", "Mn2": "6 O (1 at 1.89, 3 at 1.94 and 2 at 2.23 Å) [MnO₆ octahedron, uneven bonds, angles 83 to 97°]", "O1": "2 Mn at 1.94 Å (180° apart) and 4 La at 2.72 Å", "O2 and O3": "2 Mn at 1.94 to 1.97 Å (157 to 173° apart), 2 La at 2.64 Å and 2 Ba at 2.90 to 3.17 Å", "O4": "2 Mn at 1.89 and 2.07 Å (180° apart) and 4 Ba at 2.82 Å", "O5": "2 Mn at 1.90 and 2.23 Å (167° apart), 2 La at 2.57 Å and 2 Ba at 2.94 Å"}, "shortest_distances_of_other_pairs_Å": {"La–Mn": 3.34, "Ba–Mn": 3.42, "Mn–Mn": 3.7, "La–La": 3.82, "Ba–Ba": 3.87, "Ba–La": 3.88}, "lowest_mixture_of_other_formulas": [{"formula": "BaLa3Mn4O12", "space_group": "R-3c", "share_of_atoms": 0.526, "formation_energy_eV_per_atom": -2.9, "structure_is_from": "the Materials Project"}, {"formula": "Ba2Mn2O5", "space_group": "Ama2", "share_of_atoms": 0.237, "formation_energy_eV_per_atom": -2.559, "structure_is_from": "our own calculations"}, {"formula": "BaLaMn2O5", "space_group": "P4/mmm", "share_of_atoms": 0.237, "formation_energy_eV_per_atom": -2.815, "structure_is_by_analogy": true}], "energy_above_that_mixture_meV_per_atom": -23}, "notes_on_the_results": {"notes": ["Through its 12 O, Ba shares faces with 4 Ba, 2 La and 8 Mn, and corners with 4 Ba and 8 La. Through its 10 O, La shares faces with 2 Ba, 3 La and 4 Mn, edges with 1 La and 4 Mn, and corners with 8 Ba and 2 La. Through its 5 O, Mn1 shares faces with 4 Ba, edges with 4 La, and corners with 5 Mn (Mn–O–Mn 157 to 180°). Through its 6 O, Mn2 shares faces with 4 Ba and 4 La, and corners with 6 Mn (Mn–O–Mn 167 to 180°).", "Occupations of the d shells' natural orbitals, out of 1 for each spin, with U = 1.7 eV on Mn: Mn1, majority 1.00 × 2, 0.99, 0.94, 0.52 and minority 0.24, 0.13, 0.10 × 2, 0.08; Mn2, majority 1.00, 0.99 × 2, 0.95, 0.50 and minority 0.24, 0.14, 0.10, 0.09, 0.07.", "The electrons with a U may settle in several states, and this is the lowest that a search found in this cell."]}, "run_times": {"relaxation_and_ground_state": ["r²SCAN+U single point, 12 runs (spin-polarised): from 21 s (19 atoms, 40 k-points) to 39 s (19 atoms, 84 k-points, light settings) on 4 vCPUs (AMD EPYC), summing to 5.7 min.", "r²SCAN+U single point, 26 runs (spin-polarised): from 14 s (38 atoms, 48 k-points, light settings) to 56 s (38 atoms, 200 k-points) on 16 vCPUs (AMD EPYC), summing to 10 min.", "r²SCAN+U search for the lowest filling of the orbitals, 2 runs (spin-polarised, light settings): 21 s (38 atoms, 6 k-points) and 41 s (19 atoms, 12 k-points) on 4 vCPUs (AMD EPYC).", "r²SCAN+U relaxation, 6 runs (spin-polarised): from 29 s (38 atoms, 3×3×3 k-mesh, 6 steps) to 43 s (19 atoms, 84 k-points, 6 steps) on 16 vCPUs (AMD EPYC), summing to 3.6 min.", "r²SCAN+U single point with band energies, 4 runs (38 atoms, 200 k-points, spin-polarised): from 51 s (bands at 12 k-points) to 2.2 min (bands at 87 k-points) on 16 vCPUs (AMD EPYC), summing to 5.0 min.", "Together these used 5.4 vCPU-hours."]}}